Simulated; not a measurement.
{"material": "amorphous Si₂N₂O", "defect": "Y in place of Si", "method": "These results are calculated by density functional theory, in the hybrid HSE06 unless a key names another functional. The film is modelled by 6 periodic cells, with no surface, which were chosen from 32 for a low energy, a wide gap and few dangling bonds. First the learned potential PET-MAD-S 1.6 quenched 1 from the melt at about 60 K/ps, with springs to keep hot anions from pairing; learned NEP potentials quenched 5 from the melt at about 4 K/ps and a chosen density, with springs against gas molecules, and the learned PET-MAD-S 1.6 annealed those. r²SCAN then aged each by keeping whichever of over 100 local disturbances lowered it, and r²SCAN+rVV10 relaxed it to zero stress. Plain r²SCAN then relaxed its atoms once more. Each site is a random Si atom of a cell. The film only relaxes about the defect, and isn't melted or annealed with it, so an impurity that was there during growth may be bonded otherwise. Our plane-wave PAW DFT code relaxed each charge at fixed volume and spin, first in r²SCAN (500 eV) from distorted starts and from the neighbouring charges' structures, and then in HSE06 (450 eV) from the best of those, at the k-point (¼, ¼, ¼), with Γ too for the band edges. Spin–orbit coupling and zero-point motion are left out. Charged cells have Kumagai and Oba's correction, and vertical levels that of Gake et al., both in our own code, with the film's dielectric constants from perturbation theory in r²SCAN, at Γ in one to three of its cells.", "known_error": "In our tests, mostly on vacancies, H and main-group guests in oxides and nitrides, a site's thermodynamic level in HSE06 moved by 0.05 eV in VASP at the same structures (root mean square), by 0.2 in a cell four times as large, and by 0.2 with 60% more starts, which moved a mean of six sites by 0.1. Most hardly moved, and a few by 1 eV or more. Those starts moved HSE06's vertical levels by 0.4 eV, and formation energies in both HSE06 and r²SCAN by 0.2, apart from two sites in Si₃N₄. Where we compared them, HSE06's gaps of such cells lay from about 1.5 eV under measured ones (SiO₂ and AlN) to about 1 over (Nb₂O₅), so whether a level near an edge is in a real film's gap isn't settled.", "check_against_measurements": "We found no measured level of an identified defect in an amorphous nitride. In HSE06, eleven vertical levels in amorphous oxides were 0.9 eV from measured absorption, photoemission and detrapping energies (root mean square), which misses our bar of 0.6, though an absorption also has the attraction that these leave out. The error in a change was 1.2 eV, against 2.1 for predicting none. HSE06's thermodynamic levels in two silicate glasses failed against redox potentials in melts: under 80% of pairs were in order, and changes were worse than predicting none. A melt compensates each charge and these cells don't, and the errors follow the defect's charge, by about 1 eV for each unit.", "definitions": "A level is the Fermi level at which two relaxed charges are equal in energy, whatever barrier lies between them. A vertical level keeps the atoms of its first charge, and has no attraction between electron and hole. Each method's edges are its own highest filled and lowest empty levels of the same cell with nothing added. They can be tail states, and they and the film's own traps can lie on the miscoordinated atoms that a fast quench leaves. U is the level at which a charge gains an electron less that at which it loses one. It is given only at sites where every carrier is on or beside the defect, and the spin on the Y changes in both steps with no bond between anions made or broken, so its mean needn't be the difference of the mean levels. A carrier counts as spread if under about half of it lies in a sphere of 15 atoms' volume. So small a cell can't hold a shallow, hydrogen-like state. A state with no unpaired electron is spin-restricted. Each method has its own state of each charge, which is the lowest that it found, except that one with a spread carrier has to be 0.7 eV lower to count, and one with a carrier trapped elsewhere 0.5 eV. Charges that weren't tried can be lower, as the film itself can trap further carriers. A bond is any contact within 0.45 Å of the covalent radii's sum that no third atom bridges at over 80°. Formation energies have the Fermi level at the method's own valence edge, and exchange atoms with hcp Y and Si. They leave out what the glass itself gained, where undoing the defect shows a gain. If the Y held all the change, its formal valence would be the charge plus 4. An atom's spin or share is that in its Voronoi cell.", "charges_tried": ["0", "−1"], "site": "1 of 6", "place_angstrom": [9.28, 7.0, 3.66], "bonds_of_the_Si_that_was_there_in_r2scan": "O at 1.63, N at 1.68, N at 1.83, N at 1.83 Å", "the_host_cells_atoms_by_number_of_bonds_in_r2scan": {"N": {"3": 44}, "O": {"2": 22}, "Si": {"4": 44}}, "structure_before_relaxing_made_from_the_r2scan_host": {"lattice_angstrom": [[11.022, -0.137, 0.061], [-0.137, 10.921, 0.035], [0.061, 0.035, 10.791]], "positions_angstrom": {"N1": [3.45, 0.89, 3.95], "N2": [7.99, 3.3, 9.17], "N3": [1.53, 9.65, 4.34], "N4": [6.12, 5.06, 7.89], "N5": [3.49, 0.44, 9.02], "N6": [10.26, 2.83, 3.14], "N7": [5.55, 7.4, 6.23], "N8": [6.37, 1.04, 4.39], "N9": [5.03, 4.61, 10.49], "N10": [3.64, 9.05, 10.58], "N11": [4.93, 0.68, 6.58], "N12": [4.88, 2.7, 8.5], "N13": [4.54, 2.79, 2.05], "N14": [6.62, 2.12, 0.44], "N15": [1.38, 8.79, 1.58], "N16": [0.16, 9.2, 6.72], "N17": [6.08, 4.74, 2.17], "N18": [4.64, 6.94, 9.14], "N19": [0.5, 1.02, 10.42], "N20": [4.67, 9.4, 4.94], "N21": [1.73, 7.89, 9.53], "N22": [10.86, 1.03, 7.78], "N23": [0.22, 6.28, 5.93], "N24": [6.95, 2.76, 6.6], "N25": [2.53, 2.38, 7.16], "N26": [7.3, 9.43, 4.46], "N27": [10.36, 9.59, 9.31], "N28": [8.84, 5.11, 7.34], "N29": [10.56, 7.89, 3.03], "N30": [3.05, 0.75, 0.91], "N31": [2.53, 7.8, 6.18], "N32": [8.3, 6.75, 2.13], "N33": [10.37, 7.36, 0.24], "N34": [9.1, 0.98, 10.05], "N35": [9.21, 7.87, 5.26], "N36": [0.75, 1.43, 5.12], "N37": [8.6, 5.72, 10.04], "N38": [2.05, 6.96, 3.7], "N39": [0.64, 3.85, 7.04], "N40": [9.26, 0.19, 4.24], "N41": [9.79, 4.44, 0.94], "N42": [3.1, 6.57, 0.95], "N43": [4.09, 9.12, 7.78], "N44": [10.11, 7.2, 8.21], "O45": [8.88, 10.09, 6.84], "O46": [9.87, 9.85, 1.2], "O47": [10.54, 3.34, 9.5], "O48": [2.37, 10.61, 6.56], "O49": [6.84, 0.93, 8.58], "O50": [6.06, 7.17, 3.55], "O51": [3.49, 4.93, 3.18], "O52": [5.25, 3.57, 4.64], "O53": [3.29, 4.76, 8.22], "O54": [2.64, 5.07, 5.75], "O55": [0.96, 5.16, 2.22], "O56": [7.74, 3.3, 3.99], "O57": [2.48, 2.73, 9.91], "O58": [1.22, 2.88, 1.32], "O59": [0.76, 0.7, 2.84], "O60": [7.61, 0.08, 2.02], "O61": [5.17, 0.2, 2.26], "O62": [9.73, 3.52, 5.61], "O63": [5.55, 10.76, 10.72], "O64": [5.86, 6.99, 0.84], "O65": [9.43, 5.41, 3.97], "O66": [7.38, 7.38, 8.23], "Si67": [5.92, 6.76, 7.84], "Si68": [9.25, 3.81, 4.11], "Si69": [10.39, 4.69, 6.56], "Si70": [5.65, 3.52, 0.91], "Si71": [5.9, 1.73, 7.52], "Si72": [6.59, 2.67, 4.93], "Si73": [6.59, 6.4, 2.18], "Si74": [6.31, 0.56, 1.16], "Si75": [4.82, 4.06, 3.15], "Si76": [1.79, 0.45, 4.12], "Si77": [10.37, 7.54, 6.53], "Si78": [-0.01, 8.1, 9.4], "Si79": [3.89, 10.71, 10.58], "Si80": [7.62, 0.06, 3.66], "Si81": [3.29, 2.1, 8.67], "Si82": [8.79, 9.6, 5.28], "Si83": [3.92, 1.23, 2.32], "Si84": [9.26, 6.14, 0.75], "Si85": [4.81, 4.37, 8.78], "Si86": [4.87, 0.24, 4.88], "Si87": [9.22, 4.12, 10.12], "Si88": [6.03, 8.3, 4.73], "Si89": [10.08, 10.69, 10.61], "Si90": [1.87, 6.44, 5.35], "Si91": [4.15, 8.36, 6.25], "Si92": [1.65, 9.28, 5.99], "Si93": [0.86, 2.12, 6.69], "Si94": [7.5, 4.04, 7.65], "Si95": [10.61, 1.26, 3.86], "Si96": [2.34, 4.12, 7.06], "Si97": [3.67, 10.72, 7.55], "Si98": [4.69, 6.29, 10.82], "Si99": [10.53, 1.73, 9.34], "Si100": [10.69, 8.48, 1.47], "Si101": [2.33, 8.04, 0.41], "Si102": [8.66, 6.42, 8.5], "Si103": [7.6, 1.76, 9.76], "Si104": [0.05, 3.86, 1.82], "Si105": [10.28, 10.24, 7.7], "Si106": [1.23, 8.39, 3.25], "Si107": [1.76, 1.75, 0.3], "Si108": [2.42, 5.86, 2.42], "Si109": [3.47, 8.23, 9.07], "Y110": [9.28, 7.0, 3.66]}}, "gap_in_hse06_ev": 5.14, "gap_in_r2scan_ev": 4.16, "levels": [{"charges": "0/−1", "above_valence_edge_in_hse06_ev": 0.86, "below_conduction_edge_in_hse06_ev": 4.28, "above_valence_edge_in_r2scan_ev": 0.32, "notes_on_hse06": ["Here the spin changes on the atoms beside the Y, and hardly on the Y itself."]}], "vertical_levels": [{"from_charge": "0", "to_charge": "−1", "above_valence_edge_in_hse06_ev": 2.21, "below_conduction_edge_in_hse06_ev": 2.92}], "states_in_hse06": [{"charge": "0", "unpaired_electrons": 1, "carriers": "on or beside the defect", "lowest_of_the_charges_tried_at_fermi_levels": "below 0.86 eV", "formation_energy_in_r2scan_ev": 0.23, "bonds_of_the_added_Y": "O at 2.07, N at 2.11, N at 2.16, N at 2.38, O at 2.56, N at 2.70 Å", "atoms_with_most_spin": [{"atom": "N32", "spin": 0.77, "from_the_added_atom_angstrom": 2.4, "bonds": "Si at 1.73, Si at 1.73, Y at 2.38 Å"}, {"atom": "O65", "spin": 0.1, "from_the_added_atom_angstrom": 2.1, "bonds": "Si at 1.57, Y at 2.07 Å"}], "other_minima": [{"uncorrected_energy_over_this_in_hse06_ev": 0.14, "unpaired_electrons": 1}], "unpaired_electrons_tried_in_either_method": [1], "starts": {"HSE06": 3, "r²SCAN": 8}, "largest_force_ev_per_angstrom": 0.032, "relaxed_positions_of_atoms_that_moved_over_0.15_angstrom": {"N6": [10.25, 2.71, 3.04], "N16": [0.29, 9.27, 6.89], "N22": [11.04, 1.06, 7.86], "N23": [0.13, 6.38, 5.83], "N29": [10.52, 8.12, 3.15], "N32": [8.16, 6.61, 1.75], "N35": [9.12, 8.15, 5.86], "N37": [8.7, 5.66, 9.93], "N44": [10.22, 7.15, 8.3], "O45": [8.95, 10.47, 7.0], "O50": [6.3, 7.15, 3.57], "O56": [7.72, 3.01, 3.9], "O62": [9.71, 3.65, 5.43], "O64": [5.68, 7.02, 0.89], "O65": [9.11, 5.19, 3.45], "Si68": [9.17, 3.69, 3.92], "Si73": [6.49, 6.32, 2.1], "Si77": [10.45, 7.65, 6.7], "Si82": [8.77, 9.77, 5.53], "Si84": [9.35, 6.05, 0.62], "Si105": [10.38, 10.33, 7.8], "Y110": [8.83, 7.17, 3.96]}}, {"charge": "−1", "unpaired_electrons": 0, "lowest_of_the_charges_tried_at_fermi_levels": "above 0.86 eV", "formation_energy_in_r2scan_ev": 0.54, "correction_included_in_hse06_ev": 0.13, "bonds_of_the_added_Y": "O at 2.05, N at 2.12, N at 2.21, N at 2.27, O at 2.56, N at 2.81 Å", "unpaired_electrons_tried_in_either_method": [0], "starts": {"HSE06": 1, "r²SCAN": 7}, "largest_force_ev_per_angstrom": 0.011, "relaxed_positions_of_atoms_that_moved_over_0.15_angstrom": {"N6": [10.25, 2.68, 3.07], "N16": [0.27, 9.26, 6.85], "N22": [11.01, 1.06, 7.85], "N29": [10.51, 8.13, 3.15], "N32": [8.13, 6.71, 1.73], "N35": [9.1, 8.1, 5.81], "N37": [8.68, 5.66, 9.93], "O45": [8.94, 10.43, 6.97], "O50": [6.26, 7.16, 3.56], "O56": [7.73, 3.13, 3.94], "O64": [5.6, 7.03, 0.89], "O65": [9.44, 5.16, 3.68], "Si68": [9.24, 3.65, 4.02], "Si73": [6.54, 6.38, 2.03], "Si77": [10.43, 7.63, 6.67], "Si82": [8.77, 9.72, 5.51], "Y110": [8.8, 7.09, 3.86]}}]}